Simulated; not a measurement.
{"formula": "K3Ca2UTe6", "space_group": "C2/m", "property": "lattice thermal conductivity", "of": {"temperature_K": 600}, "method": {"name": "the phonons' Boltzmann equation with three-phonon, four-phonon and isotope scattering but none by spins, and wave-like tunnelling between branches, on forces from r²SCAN+rVV10", "program": "The DFT code, phono3py 4.13 and FourPhonon 1.3, with our own scripts for the force constants", "known_error": "In our tests near 300 K, some in PBEsol, crystals that were too anharmonic for this method or had imaginary modes came out at 0.3 to 4 times the measured value."}, "notes": ["The crystal is taken as perfectly ordered, and any mixing of its elements on one kind of site, as in a solid solution, would usually lower the conductivity, and greatly if their masses differ widely.", "The forces are those of the antiferromagnetic state that was calculated, at 0 K. Heat that the spins carry is left out, and so is their scattering of phonons. That scattering would lower the lattice's part, above all where the spins are disordered. In our test at 300 K, MnF₂, MnO and MnTe, and NiO and Fe₂O₃ with a U, came out at 0.7 to 1.4 times their measured conductivities, but Cr₂O₃ at 3.4 times.", "An element's sites are numbered in the order in which the structure lists them.", "Wavevectors q are in the reciprocal axes of the conventional cell.", "The vibrations are calculated without spin–orbit coupling, which can shift them with such heavy atoms.", "The remaining notes are on the crystal's structure and ground state.", "A partly filled 5f shell has several states in r²SCAN, and a calculation can end in one that is up to 0.1 eV per atom above the lowest, with another gap and another ranking of the magnetic orders.", "The ground state's moments on uranium are the spins alone, without the orbital moments that spin–orbit coupling brings. The real moments on uranium, and their order, may be quite different, or they may vanish.", "With moments on an open 5f shell, the gap in r²SCAN+rVV10 was typically one to two thirds of HSE06's in our tests, both without spin–orbit coupling, which may narrow them.", "With spin–orbit coupling a gap in r²SCAN+rVV10 is usually too narrow, so it needn't be nearer the real one than the gap without.", "r²SCAN+rVV10 can choose the wrong magnetic order, or give one to a crystal that really has none."], "caution": "Some of these results are doubtful; see the notes after them.", "structure": {"cell": {"a": 7.841, "b": 13.574, "c": 8.473, "beta": 107.95}, "sites": [["K", "2a", 0, 0, 0], ["K", "4g", 0, 0.3279, 0], ["Ca", "4h", 0, 0.1659, 0.5], ["U", "2d", 0, 0.5, 0.5], ["Te", "4i", 0.2556, 0, 0.7133], ["Te", "8j", 0.2289, 0.3414, 0.7116]], "relaxed_in": "r²SCAN+rVV10", "starting_structure": "a calculated one from the Alexandria database"}, "values": {"conductivity_W_per_m_K": null}, "ground_state": {"method": "r²SCAN+rVV10", "program": "dft", "energy_above_hull_meV_per_atom": 0, "magnetic_order": "antiferromagnetic"}, "notes_on_the_results": {"notes": ["The conductivity isn't settled, since in displacements as large as thermal motion's at 600 K the cubic forces are 31.7% of the harmonic ones, and we trust force constants of the lattice at rest only up to 30%. Its phonons' widths are on average 4.4% of their frequencies. The fitted force constants give no imaginary phonon.", "The solution itself came to 0.95 W/(m K), as a mean over directions. That and the figures below may be far off, and count as no values. In our tests, crystals that were too anharmonic mostly came out at 0.4 to 0.9 times their measured conductivities, but CuI at 4 times. The force constants were fitted to the forces in 58 randomly displaced supercells, without the long-range forces of Born charges, which couldn't be calculated.", "By direction, the solution came to 1.14 W/(m K) along a, 0.98 along b and 0.80 along c, and its principal values are 0.72, 0.98 and 1.15. The lowest lies 7° from the normal to a and b.", "The heat capacity is 1.15 MJ/(m³ K). In displacements as large as classical thermal motion's, the cubic forces are 32% of the harmonic ones. The strongest bonds set that figure, which says little of a loosely held atom. Over all the modes, most of which carry little heat, the phonons' widths are on average 4.4% of their frequencies, and would be 2.4% without four-phonon scattering. Four-phonon collisions make 16% of the scattering of those that carry the heat.", "Half of the heat is carried by phonons below 35 cm⁻¹, and nine tenths below 71, in a spectrum that reaches 199. Half is carried by free paths of over 11 nm, in modes that hold 2.5% of the heat capacity. Half is carried by phonons that are faster than 1.5 km/s, and half by those that live longer than 7.0 ps. These medians follow whichever modes still carry the heat, so more scattering can raise them.", "By frequency, in steps of 10 cm⁻¹ from zero, the shares of the heat are 4, 18, 17, 19, 12, 10, 8, 5 and 2%, with 4% above 90. By branch, counted from the lowest at each wavevector, the first 6 carry 30, 19, 20, 5, 4 and 5%, and the other 30 together 17%.", "These are the 8 modes with the largest shares of the heat on this mesh of 810 wavevectors, each with its number of equivalent wavevectors, its frequency, speed and lifetime, and their joint share: branch 3 at q = (1/9, 0, 0), ×2, 15 cm⁻¹, 3.0 km/s, 51 ps, 2.5%; branch 1 at q = (0, 1/5, 1/9), ×4, 11 cm⁻¹, 1.9 km/s, 54 ps, 1.7%; branch 3 at q = (0, 0, 1/9), ×2, 14 cm⁻¹, 3.0 km/s, 39 ps, 1.6%; branch 1 at q = (1/9, 0, −1/9), ×2, 8 cm⁻¹, 1.5 km/s, 110 ps, 1.3%; branch 1 at q = (0, 1/5, 0), ×2, 7 cm⁻¹, 1.4 km/s, 110 ps, 1.3%; branch 3 at q = (0, 1/5, 0), ×2, 16 cm⁻¹, 3.2 km/s, 21 ps, 1.2%; branch 2 at q = (1/9, 0, −1/9), ×2, 9 cm⁻¹, 1.5 km/s, 97 ps, 1.2%; branch 1 at q = (1/9, 1/5, −2/9), ×4, 17 cm⁻¹, 1.8 km/s, 41 ps, 1.0%. The modes nearest Γ also stand for the longer waves that the mesh misses, so their shares, and those of the lowest frequencies, depend on the mesh. The four-phonon rates are sampled at random, so the lifetime and share of a mode that is scattered mostly that way can be far off.", "It would be 19% higher without four-phonon scattering, 1% higher with one isotope of each element, and the same by relaxation times, which treat every collision as resisting the flow. Tunnelling between modes gives 14% of it, or 0.13 W/(m K), which is left out of the shares of the heat above. Our own correction for the longest sound waves, which phono3py's mesh samples poorly, gives 7% of the conductivity. In grains of 100 nm, whose walls scatter every phonon, it is 0.81 W/(m K), or 85% as much. That includes 0.13 W/(m K) of tunnelling, which was calculated again with the walls' scattering added to the modes' widths. Of the heat in those grains, tunnelling aside, half is carried below 38 cm⁻¹ and nine tenths below 74, and the lowest three branches carry 64%. With tunnelling, the conductivity within such a grain is 0.96 W/(m K) along a, 0.84 along b and 0.68 along c. Tunnelling isn't calculated again for the mean values without four-phonon scattering and with one isotope of each element, but is held at 0.13 W/(m K).", "By the fitted force constants, the lowest optical mode at Γ is 57 cm⁻¹, with 83% of its kinetic energy on Te (61% on Te2 and 22% on Te1) and 10% on Ca; and the lowest mode of the waves that double the cell, at q = (0, 0, 1/2), is 31 cm⁻¹, moving the atoms mostly along b, with 65% of its kinetic energy on Te (44% on Te2 and 21% on Te1) and 27% on U. Under 40 cm⁻¹ the fit can be off by tens of cm⁻¹, and can hide a weak instability. A mode can be low because its atoms are heavy, so these shares needn't show which atom is held most loosely.", "At 600 K its phonons are strongly damped. Heat then also shifts their frequencies, which is left out, and can change the value by a third or more.", "A separate calculation of its harmonic spectrum, by frozen waves, found no imaginary mode at its own wavevectors.", "The remaining notes are on the crystal's structure and ground state.", "The ground state's band edges weren't searched for again with spin–orbit coupling, so its gap with that may be too wide."]}, "run_times": {"this_property": ["Drawing of randomly displaced supercells: 1 s on 4 vCPUs (Intel Xeon).", "r²SCAN+rVV10 single point, 62 runs (spin-polarised): from 79 s (72 atoms, 4 k-points) to 23 min (120 atoms, 4 k-points) on 16 vCPUs (Intel Xeon), summing to 3.8 h.", "PBEsol+U single point, 4 runs (24 atoms, spin-polarised): from 30 s (9 k-points, light settings) to 2.5 min (12 k-points) on 4 vCPUs (Intel Xeon), summing to 5.2 min.", "PBEsol+U search for the lowest filling of the orbitals, 2 runs (24 atoms, 4 k-points, spin-polarised, light settings): 35 s to 5.5 min each on 4 vCPUs (Intel Xeon).", "PBEsol+U relaxation, 2 runs (24 atoms, spin-polarised): 6.0 min (54 k-points, 7 steps) and 7.0 min (120 k-points, 2 steps) on 16 vCPUs (Intel Xeon).", "PBEsol+U single point with band energies, 3 runs (24 atoms, 120 k-points, spin-polarised): from 2.8 min (bands at 15 k-points) to 4.0 min (bands at 105 k-points) on 16 vCPUs (Intel Xeon), summing to 10 min.", "phono3py and FourPhonon, phonon Boltzmann transport with three-phonon scattering and randomly sampled four-phonon processes, after a fit of force constants to given forces (12 atoms, 810 three-phonon q-points): 7.1 min on 16 vCPUs (AMD EPYC).", "Together these used 70 vCPU-hours."]}}